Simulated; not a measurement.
{"series": "GaN with 2n Ca on cation sites and n Nb on cation sites, in a cell of 48 formula units, stress-free", "what_changes": "the number n", "about": "These values are gathered from the members' own records, and the series may have further members that aren't given here. A pair of members is compared in the methods that have both. The methods disagree on it if two put it in opposite orders, each by more than any stated margin, and it's otherwise too close to tell if one is within that margin. Signs are counted likewise. A percentage is null where the mean size is within the margin. Agreement between methods doesn't show that they're right.", "quantities": [{"quantity": "the rock salt phase's energy over the wurtzite phase's, in meV per formula unit", "methods_and_checks": ["DFT, from structures that the learned potential PET-MAD proposed. Each semilocal functional has its own relaxations, and any other method is a single point on those of r²SCAN+rVV10. Rock salt's cations are always quasi-random. The nearest checks against measurements follow, for r²SCAN+rVV10. The dopant's share past which rock salt is lower than wurtzite, against where it first appears in films: 33% off on 4 values (mark 25%). This missed our marks. It's 49% against 35 to 40% in AlScN, 37% against 58% in ZnMgO, and 19% against 30% in AlCrN."], "members": [{"member": "n = 0 (Ga48N48)", "r²SCAN+rVV10": 891.3, "r²SCAN": 947.1, "PBEsol": 860.5, "LDA": 880.6, "HSE06": 955.1, "RPA@r²SCAN": 882.7}, {"member": "n = 1 (Ga45Ca2NbN48)", "r²SCAN+rVV10": 768.8, "r²SCAN": 824.4, "PBEsol": 734.6, "LDA": 747.7, "HSE06": 835.6}, {"member": "n = 2 (Ga42Ca4Nb2N48)", "note": "Its own record lists a doubt. In r²SCAN, the rock salt phase distorted past our own limit of 0.40 Å rms.", "r²SCAN+rVV10": 685.3, "PBEsol": 647.3, "LDA": 655.0, "HSE06": 754.3}, {"member": "n = 4 (Ga36Ca8Nb4N48)", "note": "Its own record lists a doubt. In r²SCAN, the rock salt phase distorted past our own limit of 0.40 Å rms.", "r²SCAN+rVV10": 467.3, "PBEsol": 438.1, "LDA": 438.7, "HSE06": 523.5}, {"member": "n = 6 (Ga30Ca12Nb6N48)", "note": "Its own record lists a doubt. In r²SCAN, the rock salt phase distorted past our own limit of 0.40 Å rms.", "r²SCAN+rVV10": 274.3, "PBEsol": 256.3, "LDA": 245.8, "HSE06": 329.1}, {"member": "n = 8 (Ga24Ca16Nb8N48)", "note": "Its own record lists a doubt. In r²SCAN, the rock salt phase distorted past our own limit of 0.40 Å rms.", "r²SCAN+rVV10": 105.9, "PBEsol": 96.9, "LDA": 84.3, "HSE06": 163.0}], "agreement": {"margin": 2.0, "all methods": {"on_each_member's_sign": {"agree": 6, "disagree": 0}, "on_each_pair's_order": {"agree": 15, "disagree": 0}}, "PBEsol against r²SCAN+rVV10": {"on_each_member's_sign": {"agree": 6, "disagree": 0}, "on_each_pair's_order": {"agree": 15, "disagree": 0}, "mean_difference": -26.5, "mean_absolute_difference_as_percent_of_the_mean_size": 5.0, "mean_absolute_difference_in_changes_between_members_as_percent_of_their_mean_size": 3.5}, "LDA against r²SCAN+rVV10": {"on_each_member's_sign": {"agree": 6, "disagree": 0}, "on_each_pair's_order": {"agree": 15, "disagree": 0}, "mean_difference": -23.5, "mean_absolute_difference_as_percent_of_the_mean_size": 4.4, "mean_absolute_difference_in_changes_between_members_as_percent_of_their_mean_size": 2.3}, "HSE06 against r²SCAN+rVV10": {"on_each_member's_sign": {"agree": 6, "disagree": 0}, "on_each_pair's_order": {"agree": 15, "disagree": 0}, "mean_difference": 61.3, "mean_absolute_difference_as_percent_of_the_mean_size": 11.5, "mean_absolute_difference_in_changes_between_members_as_percent_of_their_mean_size": 1.9}, "r²SCAN against r²SCAN+rVV10": {"on_each_member's_sign": {"agree": 2, "disagree": 0}, "on_each_pair's_order": {"agree": 1, "disagree": 0}, "mean_difference": 55.7, "mean_absolute_difference_as_percent_of_the_mean_size": 6.7, "mean_absolute_difference_in_changes_between_members_as_percent_of_their_mean_size": 0.2}}}, {"quantity": "the wurtzite phase's gap, in eV", "methods_and_checks": ["DFT, from structures that the learned potential PET-MAD proposed. Each semilocal functional has its own relaxations, and any other method is a single point on those of r²SCAN+rVV10. The gap counts a defect's level. The nearest checks against measurements follow. The HSE06 gap, against AlScN, AlBN, AlYN and ZnMgO films: 12% off on 13 values (mark 10%); the changes are 39% off; 7 of 8 go the right way. This missed our marks."], "members": [{"member": "n = 0 (Ga48N48)", "r²SCAN+rVV10": 2.37, "r²SCAN": 2.36, "PBEsol": 1.89, "LDA": 2.13, "HSE06": 3.26, "G₀W₀@r²SCAN": 3.6}, {"member": "n = 1 (Ga45Ca2NbN48)", "r²SCAN+rVV10": 2.18, "r²SCAN": 2.17, "PBEsol": 1.71, "LDA": 1.93, "HSE06": 3.11}, {"member": "n = 2 (Ga42Ca4Nb2N48)", "r²SCAN+rVV10": 1.94, "r²SCAN": 1.94, "PBEsol": 1.51, "LDA": 1.7, "HSE06": 2.84}, {"member": "n = 4 (Ga36Ca8Nb4N48)", "r²SCAN+rVV10": 1.63, "r²SCAN": 1.65, "PBEsol": 1.29, "LDA": 1.34, "HSE06": 2.47}, {"member": "n = 6 (Ga30Ca12Nb6N48)", "r²SCAN+rVV10": 1.57, "r²SCAN": 1.59, "PBEsol": 1.22, "LDA": 1.25, "HSE06": 2.35}, {"member": "n = 8 (Ga24Ca16Nb8N48)", "r²SCAN+rVV10": 1.33, "r²SCAN": 1.33, "PBEsol": 1.04, "LDA": 1.34, "HSE06": 2.05}], "agreement": {"margin": 0.03, "all methods": {"on_each_member's_sign": {"agree": 6, "disagree": 0}, "on_each_pair's_order": {"agree": 13, "disagree": 1, "too_close_to_tell": 1}}, "r²SCAN against r²SCAN+rVV10": {"on_each_member's_sign": {"agree": 6, "disagree": 0}, "on_each_pair's_order": {"agree": 15, "disagree": 0}, "mean_difference": 0.00333, "mean_absolute_difference_as_percent_of_the_mean_size": 0.5, "mean_absolute_difference_in_changes_between_members_as_percent_of_their_mean_size": 3.3}, "PBEsol against r²SCAN+rVV10": {"on_each_member's_sign": {"agree": 6, "disagree": 0}, "on_each_pair's_order": {"agree": 15, "disagree": 0}, "mean_difference": -0.393, "mean_absolute_difference_as_percent_of_the_mean_size": 21.4, "mean_absolute_difference_in_changes_between_members_as_percent_of_their_mean_size": 19.3}, "LDA against r²SCAN+rVV10": {"on_each_member's_sign": {"agree": 6, "disagree": 0}, "on_each_pair's_order": {"agree": 13, "disagree": 1, "too_close_to_tell": 1}, "mean_difference": -0.222, "mean_absolute_difference_as_percent_of_the_mean_size": 12.3, "mean_absolute_difference_in_changes_between_members_as_percent_of_their_mean_size": 24.7}, "HSE06 against r²SCAN+rVV10": {"on_each_member's_sign": {"agree": 6, "disagree": 0}, "on_each_pair's_order": {"agree": 15, "disagree": 0}, "mean_difference": 0.843, "mean_absolute_difference_as_percent_of_the_mean_size": 45.9, "mean_absolute_difference_in_changes_between_members_as_percent_of_their_mean_size": 19.9}}}, {"quantity": "the barrier to uniform reversal by the layered hexagonal structure, in meV per formula unit", "methods_and_checks": ["DFT, from structures that the learned potential PET-MAD proposed. Each semilocal functional has its own relaxations, and any other method is a single point on those of r²SCAN+rVV10. A barrier is its top over the starting state, so it leaves out the larger climb from any lower structure on the way. Barriers have no measured values. The nearest checks against measurements follow, for r²SCAN+rVV10. The steepest slope of a uniform reversal's energy against its polarisation, in stress-free cells, against alloy films' coercive fields: 4.0 times as large on 9 values (mark 50%). This missed our marks. In clamped AlScN it's 6 times. Films switch by nuclei and moving walls. That slope's relative changes, against those of coercive fields: the changes are 39% off; 12 of 14 go the right way. This met our marks."], "members": [{"member": "n = 0 (Ga48N48)", "r²SCAN+rVV10": 490.2, "r²SCAN": 495.4, "PBEsol": 468.1, "LDA": 487.0, "HSE06": 489.7, "RPA@r²SCAN": 488.3}, {"member": "n = 1 (Ga45Ca2NbN48)", "r²SCAN+rVV10": 424.0, "r²SCAN": 431.2, "PBEsol": 401.1, "LDA": 415.2, "HSE06": 427.4}, {"member": "n = 2 (Ga42Ca4Nb2N48)", "r²SCAN+rVV10": 373.0, "r²SCAN": 381.0, "PBEsol": 350.0, "LDA": 360.8, "HSE06": 378.4}, {"member": "n = 4 (Ga36Ca8Nb4N48)", "r²SCAN+rVV10": 320.8, "r²SCAN": 331.1, "PBEsol": 294.3, "LDA": 297.3, "HSE06": 333.6}, {"member": "n = 6 (Ga30Ca12Nb6N48)", "r²SCAN+rVV10": 211.9, "r²SCAN": 225.9, "PBEsol": 190.5, "LDA": 182.9, "HSE06": 230.4}, {"member": "n = 8 (Ga24Ca16Nb8N48)", "r²SCAN+rVV10": 115.1, "r²SCAN": 128.2, "PBEsol": 96.3, "LDA": 92.7, "HSE06": 129.9}], "agreement": {"margin": 2.0, "all methods": {"on_each_member's_sign": {"agree": 6, "disagree": 0}, "on_each_pair's_order": {"agree": 15, "disagree": 0}}, "r²SCAN against r²SCAN+rVV10": {"on_each_member's_sign": {"agree": 6, "disagree": 0}, "on_each_pair's_order": {"agree": 15, "disagree": 0}, "mean_difference": 9.63, "mean_absolute_difference_as_percent_of_the_mean_size": 3.0, "mean_absolute_difference_in_changes_between_members_as_percent_of_their_mean_size": 2.5}, "PBEsol against r²SCAN+rVV10": {"on_each_member's_sign": {"agree": 6, "disagree": 0}, "on_each_pair's_order": {"agree": 15, "disagree": 0}, "mean_difference": -22.4, "mean_absolute_difference_as_percent_of_the_mean_size": 7.0, "mean_absolute_difference_in_changes_between_members_as_percent_of_their_mean_size": 1.7}, "LDA against r²SCAN+rVV10": {"on_each_member's_sign": {"agree": 6, "disagree": 0}, "on_each_pair's_order": {"agree": 15, "disagree": 0}, "mean_difference": -16.5, "mean_absolute_difference_as_percent_of_the_mean_size": 5.1, "mean_absolute_difference_in_changes_between_members_as_percent_of_their_mean_size": 7.1}, "HSE06 against r²SCAN+rVV10": {"on_each_member's_sign": {"agree": 6, "disagree": 0}, "on_each_pair's_order": {"agree": 15, "disagree": 0}, "mean_difference": 9.07, "mean_absolute_difference_as_percent_of_the_mean_size": 2.9, "mean_absolute_difference_in_changes_between_members_as_percent_of_their_mean_size": 5.3}}}, {"quantity": "the barrier on the lowest free path found, in meV per formula unit", "methods_and_checks": ["DFT, from structures that the learned potential PET-MAD proposed. Each semilocal functional has its own relaxations, and any other method is a single point on those of r²SCAN+rVV10. A barrier is its top over the starting state, so it leaves out the larger climb from any lower structure on the way. On a free path the rows of atoms needn't reverse in step, so its barrier depends on the cell's size. The main method is r²SCAN+rVV10. The other methods have only the saddle that is highest in the main one. Barriers have no measured values. The nearest checks against measurements follow, for r²SCAN+rVV10. The steepest slope of a uniform reversal's energy against its polarisation, in stress-free cells, against alloy films' coercive fields: 4.0 times as large on 9 values (mark 50%). This missed our marks. In clamped AlScN it's 6 times. Films switch by nuclei and moving walls. That slope's relative changes, against those of coercive fields: the changes are 39% off; 12 of 14 go the right way. This met our marks."], "members": [{"member": "n = 0 (Ga48N48)", "r²SCAN+rVV10": 126.2, "r²SCAN": 120.0, "PBEsol": 118.5, "LDA": 126.6, "HSE06": 116.4}, {"member": "n = 1 (Ga45Ca2NbN48)", "r²SCAN+rVV10": 110.0, "r²SCAN": 103.9, "PBEsol": 102.5, "LDA": 110.0, "HSE06": 100.1}, {"member": "n = 2 (Ga42Ca4Nb2N48)", "r²SCAN+rVV10": 96.9, "r²SCAN": 91.8, "PBEsol": 91.1, "LDA": 97.4, "HSE06": 89.7}, {"member": "n = 4 (Ga36Ca8Nb4N48)", "r²SCAN+rVV10": 85.1, "r²SCAN": 80.7, "PBEsol": 79.2, "LDA": 84.7, "HSE06": 79.5}, {"member": "n = 6 (Ga30Ca12Nb6N48)", "r²SCAN+rVV10": 53.6, "r²SCAN": 49.6, "PBEsol": 49.9, "LDA": 52.8, "HSE06": 47.2}, {"member": "n = 8 (Ga24Ca16Nb8N48)", "r²SCAN+rVV10": 34.8, "r²SCAN": 30.4, "PBEsol": 30.9, "LDA": 43.9, "HSE06": 25.5}], "agreement": {"margin": 2.0, "all methods": {"on_each_member's_sign": {"agree": 6, "disagree": 0}, "on_each_pair's_order": {"agree": 15, "disagree": 0}}, "r²SCAN against r²SCAN+rVV10": {"on_each_member's_sign": {"agree": 6, "disagree": 0}, "on_each_pair's_order": {"agree": 15, "disagree": 0}, "mean_difference": -5.03, "mean_absolute_difference_as_percent_of_the_mean_size": 6.0, "mean_absolute_difference_in_changes_between_members_as_percent_of_their_mean_size": 2.6}, "PBEsol against r²SCAN+rVV10": {"on_each_member's_sign": {"agree": 6, "disagree": 0}, "on_each_pair's_order": {"agree": 15, "disagree": 0}, "mean_difference": -5.75, "mean_absolute_difference_as_percent_of_the_mean_size": 6.8, "mean_absolute_difference_in_changes_between_members_as_percent_of_their_mean_size": 4.8}, "LDA against r²SCAN+rVV10": {"on_each_member's_sign": {"agree": 6, "disagree": 0}, "on_each_pair's_order": {"agree": 15, "disagree": 0}, "mean_difference": 1.47, "mean_absolute_difference_as_percent_of_the_mean_size": 2.2, "mean_absolute_difference_in_changes_between_members_as_percent_of_their_mean_size": 8.2}, "HSE06 against r²SCAN+rVV10": {"on_each_member's_sign": {"agree": 6, "disagree": 0}, "on_each_pair's_order": {"agree": 15, "disagree": 0}, "mean_difference": -8.03, "mean_absolute_difference_as_percent_of_the_mean_size": 9.5, "mean_absolute_difference_in_changes_between_members_as_percent_of_their_mean_size": 5.3}}}, {"quantity": "the polarisation that reverses by the layered hexagonal structure, in μC/cm²", "methods_and_checks": ["DFT, from structures that the learned potential PET-MAD proposed. Each semilocal functional has its own relaxations, and any other method is a single point on those of r²SCAN+rVV10. The nearest checks against measurements follow, for r²SCAN+rVV10. The polarisation, against the remanent one of AlScN, AlBN, AlYN, AlGdN, GaScN and ZnMgO films: 7% off on 15 values (mark 10%); the changes are 37% off; 6 of 6 go the right way. This met our marks."], "members": [{"member": "n = 0 (Ga48N48)", "r²SCAN+rVV10": 134.2, "r²SCAN": 133.5, "PBEsol": 133.7, "LDA": 136.6}, {"member": "n = 1 (Ga45Ca2NbN48)", "r²SCAN+rVV10": 130.9, "r²SCAN": 130.3, "PBEsol": 130.6, "LDA": 133.2}, {"member": "n = 2 (Ga42Ca4Nb2N48)", "r²SCAN+rVV10": 126.6, "r²SCAN": 126.0, "PBEsol": 126.4, "LDA": 128.9}, {"member": "n = 4 (Ga36Ca8Nb4N48)", "r²SCAN+rVV10": 122.9, "r²SCAN": 122.4, "PBEsol": 122.7, "LDA": 124.9}, {"member": "n = 6 (Ga30Ca12Nb6N48)", "r²SCAN+rVV10": 116.9, "r²SCAN": 116.3, "PBEsol": 116.5, "LDA": 118.6}, {"member": "n = 8 (Ga24Ca16Nb8N48)", "r²SCAN+rVV10": 107.9, "r²SCAN": 107.8, "PBEsol": 108.1, "LDA": 110.7}], "agreement": {"margin": 0.3, "all methods": {"on_each_member's_sign": {"agree": 6, "disagree": 0}, "on_each_pair's_order": {"agree": 15, "disagree": 0}}, "r²SCAN against r²SCAN+rVV10": {"on_each_member's_sign": {"agree": 6, "disagree": 0}, "on_each_pair's_order": {"agree": 15, "disagree": 0}, "mean_difference": -0.517, "mean_absolute_difference_as_percent_of_the_mean_size": 0.4, "mean_absolute_difference_in_changes_between_members_as_percent_of_their_mean_size": 1.9}, "PBEsol against r²SCAN+rVV10": {"on_each_member's_sign": {"agree": 6, "disagree": 0}, "on_each_pair's_order": {"agree": 15, "disagree": 0}, "mean_difference": -0.233, "mean_absolute_difference_as_percent_of_the_mean_size": 0.2, "mean_absolute_difference_in_changes_between_members_as_percent_of_their_mean_size": 2.4}, "LDA against r²SCAN+rVV10": {"on_each_member's_sign": {"agree": 6, "disagree": 0}, "on_each_pair's_order": {"agree": 15, "disagree": 0}, "mean_difference": 2.25, "mean_absolute_difference_as_percent_of_the_mean_size": 1.8, "mean_absolute_difference_in_changes_between_members_as_percent_of_their_mean_size": 3.8}}}]}